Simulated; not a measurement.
{"formula": "SrCaAu10", "space_group": "Pmmm", "property": "plasma frequency and Fermi velocity", "method": {"name": "r²SCAN", "program": "The DFT code and BoltzTraP2 26.3.1", "known_error": "In our tests on 28 metals, its plasma frequencies missed the measured ones by 13% in the median and were mostly too high, most of all in the magnets Fe and FeSn, at 1.7 and 2.6 times the measured."}, "notes": ["BoltzTraP2 interpolated the bands from 6630 irreducible k-points. The sums over the Fermi surface are at 300 K, without spin–orbit coupling. The plasma frequency is Drude's, unscreened. All electrons are taken to have one mean free path λ, which isn't calculated. Correlations that make electrons heavier are left out."], "structure": {"cell": {"a": 4.64, "b": 5.595, "c": 9.698}, "sites": [["Sr", "1a", 0, 0, 0], ["Ca", "1g", 0, 0.5, 0.5], ["Au", "1d", 0.5, 0, 0.5], ["Au", "1f", 0.5, 0.5, 0], ["Au", "2q", 0, 0, 0.3385], ["Au", "2r", 0, 0.5, 0.1743], ["Au", "4v", 0.5, 0.2498, 0.2506]], "relaxed_in": "r²SCAN", "starting_structure": "a calculated one from the Alexandria database"}, "values": {"plasma_frequency_eV": 5.91, "rms_fermi_velocity_1e5_m_per_s": 9.81, "resistivity_times_mean_free_path_1e-16_ohm_m2": 14.4, "lowest_plasma_frequency_eV": 4.76, "highest_plasma_frequency_eV": 7.63, "resistivity_times_mean_free_path_along_best_axis_1e-16_ohm_m2": 9.22, "resistivity_times_mean_free_path_along_worst_axis_1e-16_ohm_m2": 20.6}, "ground_state": {"method": "r²SCAN", "program": "dft", "energy_above_hull_meV_per_atom": 3, "magnetic_order": "none"}, "notes_on_the_results": {"notes": ["The plasma frequency is 7.63 eV along a, 4.90 along b and 4.76 along c, with a root mean square of 5.91. On their own k-mesh, these sums have 0.29 states per eV and atom at the Fermi level.", "The resistivity times λ is 9.22 × 10⁻¹⁶ Ω m² along a, 19.3 along b and 20.6 along c, with a harmonic mean of 14.4."]}, "run_times": {"this_property": ["r²SCAN single point with band energies, 23 runs (12 atoms, 180 k-points): from 12 s (bands at 60 k-points) to 41 s (bands at 737 k-points) on 16 vCPUs (AMD EPYC), summing to 12 min.", "BoltzTraP2, band interpolation and Boltzmann transport, 5 runs (12 atoms, 8 bands): from 8 s (60 irreducible k-points) to 41 s (2,436 irreducible k-points) on 4 vCPUs (AMD EPYC), summing to 86 s.", "BoltzTraP2, band interpolation and Boltzmann transport (12 atoms, 8 bands, 6,630 irreducible k-points): 2.8 min on 32 vCPUs (AMD EPYC).", "Together these used 4.8 vCPU-hours."]}}